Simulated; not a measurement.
{"formula": "UO3", "space_group": "P2_1/m", "property": "relaxed structure and ground state", "method": {"name": "MS2", "program": "VASP 6.6.1", "in_general": "The crystal is relaxed with density functional theory in VASP, a plane-wave PAW code, using MS2, a meta-GGA functional, with spin. DFT starts from a learned potential's guess (PET-MAD or PET-OMat) where that lies near the starting structure, and from the starting structure too where the guess goes far. A few collinear magnetic orders are tried wherever a moment survives, and the relaxation keeps the starting symmetry unless such an order lowers it. All this is at 0 K, for perfectly ordered crystals, without zero-point energy, spin–orbit coupling, a Hubbard U or long-range dispersion forces. VASP gives the energies, forces and stresses, and our own optimiser moves the atoms and the cell, with the stress corrected for the finite cutoff. In our tests, runs on one structure settled in states up to 0.17 eV per atom apart, and volumes were up to 8% too small."}, "notes": ["Uranium has no stable isotope, so this crystal is radioactive."], "values": {"volume_Å3_per_atom": 15.22, "density_g_per_cm3": 7.8, "formation_energy_eV_per_atom": -2.896, "band_gap_eV": 1.62, "least_direct_gap_eV": 1.62, "magnetic_order": "none"}, "structure": {"cell": {"a": 4.067, "b": 14.138, "c": 10.6, "beta": 92.92}, "sites": [["U", "2a", 0, 0, 0], ["U", "2e", 0.0664, 0.25, 0.3119], ["U", "2e", 0.2075, 0.25, 0.8062], ["U", "4f", 0.441, 0.5198, 0.6938], ["O", "2d", 0.5, 0, 0.5], ["O", "2e", 0.0446, 0.25, 0.144], ["O", "2e", 0.1002, 0.25, 0.4791], ["O", "2e", 0.5332, 0.25, 0.9249], ["O", "2e", 0.8423, 0.25, 0.7052], ["O", "4f", 0.0003, 0.6165, 0.0738], ["O", "4f", 0.054, 0.0503, 0.2679], ["O", "4f", 0.3723, 0.1153, 0.7126], ["O", "4f", 0.4359, 0.661, 0.6764], ["O", "4f", 0.4727, 0.5285, 0.893]], "relaxed_in": "MS2", "starting_structure": "a calculated one from the Materials Project", "before_relaxation": {"space_group": "P2_1", "cell": {"a": 4.075, "b": 14.51, "c": 10.486, "beta": 97.48}, "sites": [["U", "2a", 0.0026, 0, 0.0014], ["U", "2a", 0.1602, 0.2358, 0.343], ["U", "2a", 0.2017, 0.252, 0.8015], ["U", "2a", 0.3447, 0.516, 0.6656], ["U", "2a", 0.3854, 0.9759, 0.6992], ["O", "2a", 0.0043, 0.3843, 0.9243], ["O", "2a", 0.0177, 0.1187, 0.939], ["O", "2a", 0.0927, 0.455, 0.2278], ["O", "2a", 0.0971, 0.2404, 0.1706], ["O", "2a", 0.1527, 0.0534, 0.3279], ["O", "2a", 0.1982, 0.7441, 0.2976], ["O", "2a", 0.2248, 0.2359, 0.516], ["O", "2a", 0.2964, 0.496, 0.472], ["O", "2a", 0.3094, 0.3791, 0.7009], ["O", "2a", 0.3385, 0.6628, 0.6505], ["O", "2a", 0.3519, 0.1046, 0.7177], ["O", "2a", 0.3561, 0.8448, 0.6577], ["O", "2a", 0.4229, 0.5304, 0.8604], ["O", "2a", 0.4525, 0.7546, 0.0733], ["O", "2a", 0.4613, 0.9755, 0.9102]]}}, "notes_on_the_results": {"notes": ["Relaxed UO₃: space group P2_1/m, 40 atoms in the primitive cell, 15.22 Å³ per atom, 7.80 g/cm³", "The crystal began in space group P2_1 with 40 atoms in the primitive cell, and ended within 0.03 Å of this higher symmetry.", "Neighbours: U1 and U2 have 8 O (2 at 1.77 to 1.82, 4 at 2.32 to 2.41 and 2 at 2.86 to 2.92 Å, the nearest two 178 to 180° apart). U3 has 7 O (2 at 1.78 to 1.79, 4 at 2.26 to 2.45 and 1 at 2.84 Å, the nearest two 172° apart) [1 more O at 3.08 Å]. U4 has 6 O at 1.94 to 2.12 Å [UO₆ octahedron, angles 78 to 112°]. O1 has 2 U at 2.10 Å (180° apart). O2, O3 and O4 have 1 U at 1.77 to 1.78 Å. O5 has 2 U at 1.79 and 2.84 Å (121° apart). O6 and O8 have 2 U (1 at 1.82 to 1.94 and 1 at 2.26 to 2.45 Å) (157 to 158° apart). O7 has 4 U (2 at 2.12, 1 at 2.86 and 1 at 2.92 Å, the nearest two 148° apart). O9 has 3 U (1 at 2.00, 1 at 2.38 and 1 at 2.41 Å). O10 has 3 U (1 at 2.11, 1 at 2.32 and 1 at 2.41 Å). The shortest U–U distance is 3.80 Å.", "DFT ends in this structure both from the starting structure and from a learned potential's guess.", "Formation energy: −2.896 eV per atom, from α-U (space group Cmcm) and O₂ molecules.", "Magnetism: no moments survive from a start with parallel spins.", "Band gap (MS2): 1.62 eV, direct, at Γ. The conduction bands are as low at the zone-boundary point k = (0, 0, 0.5), to within 0.01 eV. Spin–orbit coupling, which is left out, may narrow this gap, as it does those of UO₃'s forms by 0.4 to 1.0 eV (Wei et al., 2025). Here k is in the reciprocal axes of the conventional cell."]}, "run_times": {"this_calculation": ["The learned potential PET-OMat, first guess at the structure, which DFT may not use (40 atoms): 12 s on 4 vCPUs (Intel Xeon).", "VASP, MS2 single point, 2 runs (40 atoms, 8 k-points, spin-polarised, light settings): 11 to 13 min each on 16 vCPUs (AMD EPYC).", "The learned potential PET-OMat, finite-difference Hessian to precondition DFT's relaxation, 4 runs (40 atoms): 19 to 21 s each on 4 vCPUs, summing to 78 s.", "VASP, MS2 relaxation, 3 runs (40 atoms, 8 k-points): from 36 min (3 steps) to 92 min (16 steps) on 16 vCPUs (AMD EPYC), summing to 3.3 h.", "VASP, MS2 relaxation (40 atoms, 48 k-points, 3 steps): 33 min on 32 vCPUs (AMD EPYC).", "VASP, MS2 single point with band energies (40 atoms, 20 k-points, bands at 55 k-points): 43 min on 16 vCPUs (Intel Xeon).", "Together these used 89 vCPU-hours."]}}